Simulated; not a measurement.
{"formula": "Ca3In2Ga", "space_group": "P-3m1", "property": "optical response and colour of a metal", "method": {"name": "r²SCAN", "program": "dft", "known_error": "In our tests on 21 metals, its reflectance near 633 nm missed the measured one by 4 percentage points in the median, but by 19 to 28 in copper, TiN and AuAl₂, and in an earlier test by 38 in VN."}, "notes": ["The spectrum is that of independent particles, without local fields or spin–orbit coupling. The free electrons' damping isn't calculated, but taken as 0.1 eV. The transitions between bands are smeared by 0.1 eV, and their lifetimes, which would smooth peaks and dips, are left out.", "A reflectance is a flat surface's at normal incidence, and the colour is that of its mirror reflection in daylight. They and ε are means over polarisations. The film is free-standing and has that mean ε, and the sunlight is AM1.5G. The sphere is far smaller than the wavelength, and a value for a range is a mean over photon energy. The dip is the lowest clear local minimum from 390 to 750 nm, and its place is only rough.", "The lowest plasmon is taken as the first energy at which ε₁ rises through zero with an ε₂ under 2, or under 5 if that zero is sharp. The strongest peak of energy loss can lie far higher. Over 8 eV ε₁ often grazes zero, so the plasmon can be many eV wide, and another zero could have counted. Its energy hasn't been tested against measurement."], "values": {"unscreened_plasma_energy_of_free_electrons_eV": 6.19, "polarisation_of_plasmon_and_onset": "none, as they are those of the mean ε", "lowest_plasmon_eV": 10.85, "interband_onset_eV": null, "reflectance_percent": {"450 nm": 56, "550 nm": 59, "633 nm": 71, "650 nm": 70}, "permittivity_at_633_nm": {"ε1": -12, "ε2": 11}, "dip_in_reflectance": {"wavelength_nm": 490, "reflectance_percent": 47}, "interband_ε2": {"0.5 eV": 6.0, "0.75 eV": 10, "1 eV": 13, "1.25 eV": 17, "1.5 eV": 20, "2 eV": 9.8, "3 eV": 8.6, "5 eV": 5.0}, "plasmonic_quality_−ε1/ε2_at_633_nm": 1.1, "colour_CIELAB": {"L*": 82, "a*": 9, "b*": 5, "C*": 11}, "sunlight_absorbed_by_an_opaque_piece_percent": 32, "daylight_through_a_10_nm_film_percent": 41, "width_of_hyperbolic_range_eV": 0.0, "absorption_of_a_small_sphere_in_water_um2_per_um3": {"400 to 700 nm": 24, "700 to 1350 nm": 5.8}, "mean_interband_ε2_from_800_to_2500_nm": 13}, "structure": {"cell": {"a": 5.338, "c": 6.551}, "sites": [["Ca", "1a", 0, 0, 0], ["Ca", "2d", "1/3", "2/3", 0.3453], ["In", "2d", "1/3", "2/3", 0.8419], ["Ga", "1b", 0, 0, 0.5]], "relaxed_in": "r²SCAN", "starting_structure": "a calculated one from the Alexandria database"}, "ground_state": {"method": "r²SCAN", "program": "dft", "energy_above_hull_meV_per_atom": 35, "magnetic_order": "none"}, "notes_on_the_results": {"notes": ["With the transitions between bands, the lowest plasmon lies at 10.85 eV, where the mean ε₁ rises through zero and ε₂, with the free electrons' part, is 0.33.", "Up to 8 eV, the mean ε₂ of the transitions between bands has local peaks of 21 at 1.4 eV, 12 at 2.7 eV, 5.7 at 5.2 eV and 2.5 at 7.7 eV. It is already over 1 at 0.3 eV, the lowest energy that is looked at, so no onset is given. A clear window, in which it stays under 1 just above the plasmon, is looked for only where the plasmon lies under 5 eV.", "Between 0.5 and 5 eV, a small sphere of it in water absorbs with its most prominent peak at 4.28 eV, where its cross-section for each volume is 101 μm² per μm³ and ε is −2.2 + 4.1i. The sphere's plasmon needs ε₁ near −3.5 and a small ε₂."]}, "run_times": {"this_property": ["r²SCAN single point with independent-particle optics (6 atoms, 448 k-points, 96 bands, k·p interpolation between the k-points): 59 s on 4 vCPUs (AMD EPYC)."]}}